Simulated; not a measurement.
{"formula": "CaH2", "space_group": "Pnma", "property": "relaxed structure and ground state", "method": {"name": "r²SCAN+rVV10", "program": "dft", "in_general": "The crystal is relaxed with density functional theory in a plane-wave PAW code, using r²SCAN+rVV10, with spin. That is r²SCAN, a meta-GGA functional, with the nonlocal rVV10 term for dispersion forces. DFT starts from a learned potential's guess (PET-MAD or PET-OMat) where that lies near the starting structure, and from the starting structure too where the guess goes far. A few collinear magnetic orders are tried wherever a moment survives, and the relaxation keeps the starting symmetry unless such an order lowers it. All this is at 0 K, for perfectly ordered crystals, without zero-point energy, spin–orbit coupling or a Hubbard U."}, "values": {"volume_Å3_per_atom": 11.67, "density_g_per_cm3": 2.0, "formation_energy_eV_per_atom": -0.697, "cohesive_energy_eV_per_atom": 2.99, "band_gap_eV": 3.47, "least_direct_gap_eV": 4.2, "magnetic_order": "none"}, "structure": {"cell": {"a": 5.864, "b": 3.543, "c": 6.741}, "sites": [["Ca", "4c", 0.2393, 0.25, 0.1114], ["H", "4c", 0.3553, 0.25, 0.428], ["H", "4c", 0.4736, 0.25, 0.8231]], "relaxed_in": "r²SCAN+rVV10", "starting_structure": "a measured one from the Crystallography Open Database", "before_relaxation": {"space_group": "Pnma", "cell": {"a": 5.97, "b": 3.602, "c": 6.834}, "sites": [["Ca", "4c", 0.2396, 0.25, 0.1099], ["H", "4c", 0.362, 0.25, 0.428], ["H", "4c", 0.471, 0.25, 0.828]]}}, "measured": ["Measured at 150 K: a = 5.970 Å, b = 3.602 Å and c = 6.834 Å (Lang et al., Journal of the American Chemical Society, 2010; COD 4103660). The relaxed volume is 4.7% smaller. In the measured cell, the relaxed fractional coordinates put every atom within 0.04 Å of its measured place."], "notes_on_the_results": {"notes": ["Relaxed CaH₂: space group Pnma, 12 atoms in the primitive cell, 11.67 Å³ per atom, 2.00 g/cm³", "Neighbours: Ca has 9 H at 2.23 to 2.59 Å. H1 has 4 Ca (2 at 2.23, 1 at 2.24 and 1 at 2.27 Å). H2 has 5 Ca (1 at 2.38, 2 at 2.48 and 2 at 2.59 Å). The shortest Ca–Ca distance is 3.48 Å.", "Formation energy: −0.697 eV per atom, from fcc Ca (space group Fm-3m) and H₂ molecules.", "Cohesive energy: 2.99 eV per atom, from free atoms. The elements' own are Ca 2.21, H 2.34.", "Magnetism: no moments survive from a start with parallel spins.", "Band gap (r²SCAN+rVV10): 3.47 eV, indirect, from a point near k = (0.33, 0, 0) to a point near k = (0.43, 0.38, 0). The least direct gap is 4.20 eV, at a point near k = (0.21, 0, 0.32). Here k is in the reciprocal axes of the conventional cell."]}, "run_times": {"this_calculation": ["r²SCAN+rVV10 single point, 2 runs (12 atoms): 8 s (60 k-points, spin-polarised) and 10 s (280 k-points) on 4 vCPUs (Intel Xeon).", "r²SCAN+rVV10 relaxation (12 atoms, 60 k-points, 5 steps): 9 s on 4 vCPUs (Intel Xeon).", "r²SCAN+rVV10 single point with band energies (12 atoms, 60 k-points, bands at 100 k-points): 6 s on 16 vCPUs (Intel Xeon).", "r²SCAN+rVV10 single point with band energies, 2 runs (12 atoms, 60 k-points): 6 s (bands at 13 k-points) and 7 s (bands at 27 k-points) on 4 vCPUs (Intel Xeon).", "Together these used 4.3 vCPU-minutes."]}}